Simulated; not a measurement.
{"formula": "CdTiO3", "space_group": "Pmc2_1", "property": "Raman spectrum", "method": {"name": "harmonic modes at Γ, from force constants, Born charges and Raman tensors by perturbation theory in r²SCAN, with Placzek's formula for a powder's areas at 532 nm and 300 K, off resonance", "program": "The DFT code, with our own scripts for the modes, their symmetries and their areas", "known_error": "In our tests on 40 insulators, half of 110 measured Raman lines were met within 1.4%, and nine in ten within 7%; the line of largest area was the one that is measured strongest in 8 of 10 crystals (whose spectra we took from memory), and no efficiency was set against a measured one."}, "notes": ["Strongest means of largest area. Widths aren't calculated, and a narrow line may stand taller.", "Only a few kinds of bond are examined in naming a mode's motion, so it may also stretch others.", "Polar modes are given at their transverse frequencies, with only the Raman area that is scattered within about 15 cm⁻¹ of those. Their longitudinal and oblique waves scatter at other frequencies, and are left out of the lines, the total and the shares.", "Stability away from Γ wasn't calculated.", "The remaining notes are on the crystal's structure and ground state.", "A real form can lie above another if it is made at high pressure or temperature. DFT can also misrank two forms, as r²SCAN puts rutile above anatase, and hcp Co above bcc.", "The gap in r²SCAN is typically 20 to 30% too narrow, by our tests."], "caution": "Some of these results are doubtful; see the notes after them.", "structure": {"cell": {"a": 7.612, "b": 5.32, "c": 5.442}, "sites": [["Cd", "2a", 0, 0.2372, 0], ["Cd", "2b", 0.5, 0.2537, 0.0816], ["Ti", "4c", 0.2493, 0.2549, 0.5315], ["O", "2a", 0, 0.3424, 0.5796], ["O", "2b", 0.5, 0.1605, 0.5208], ["O", "4c", 0.2014, 0.0516, 0.2541], ["O", "4c", 0.2971, 0.4505, 0.8487]], "relaxed_in": "r²SCAN", "starting_structure": "a calculated one from the Materials Project"}, "values": {"lines_allowed_by_symmetry": 57, "strongest_line_cm-1": 195, "strongest_line_percent_of_area": 15, "strongest_line_efficiency_1e-9_per_cm_per_sr": 1700, "total_efficiency_1e-9_per_cm_per_sr": 11000, "lines": [{"frequency_cm-1": 33, "symmetry": "B1", "area_percent_of_strongest": null, "kinetic_energy_and_motion": "O 72%, Ti 24%; stretches Ti–O"}, {"frequency_cm-1": 85, "symmetry": "A1", "area_percent_of_strongest": 68, "kinetic_energy_and_motion": "Cd 78%"}, {"frequency_cm-1": 87, "symmetry": "A2", "area_percent_of_strongest": "<1", "kinetic_energy_and_motion": "Cd 85%"}, {"frequency_cm-1": 89, "symmetry": "B2", "area_percent_of_strongest": 17, "kinetic_energy_and_motion": "Cd 88%"}, {"frequency_cm-1": 97, "symmetry": "A2", "area_percent_of_strongest": 2, "kinetic_energy_and_motion": "Ti 99%"}, {"frequency_cm-1": 97, "symmetry": "A1", "area_percent_of_strongest": 6, "kinetic_energy_and_motion": "Cd 97%"}, {"frequency_cm-1": 110, "symmetry": "B2", "area_percent_of_strongest": 13, "kinetic_energy_and_motion": "Cd 95%"}, {"frequency_cm-1": 114, "symmetry": "A2", "area_percent_of_strongest": "<1", "kinetic_energy_and_motion": "Cd 84%"}, {"frequency_cm-1": 121, "symmetry": "A1", "area_percent_of_strongest": 28, "kinetic_energy_and_motion": "Cd 64%, O 32%"}, {"frequency_cm-1": 125, "symmetry": "B1", "area_percent_of_strongest": 3, "kinetic_energy_and_motion": "Ti 49%, Cd 45%"}, {"frequency_cm-1": 132, "symmetry": "B2", "area_percent_of_strongest": 14, "kinetic_energy_and_motion": "Cd 82%"}, {"frequency_cm-1": 137, "symmetry": "B1", "area_percent_of_strongest": 21, "kinetic_energy_and_motion": "Ti 59%, Cd 24%, O 17%"}, {"frequency_cm-1": 142, "symmetry": "A2", "area_percent_of_strongest": "<1", "kinetic_energy_and_motion": "Ti 65%, Cd 20%"}, {"frequency_cm-1": 156, "symmetry": "B1", "area_percent_of_strongest": 12, "kinetic_energy_and_motion": "Cd 57%, Ti 35%"}, {"frequency_cm-1": 163, "symmetry": "B2", "area_percent_of_strongest": 66, "kinetic_energy_and_motion": "O 42%, Ti 37%, Cd 21%"}, {"frequency_cm-1": 166, "symmetry": "A1", "area_percent_of_strongest": 29, "kinetic_energy_and_motion": "Cd 44%, Ti 42%"}, {"frequency_cm-1": 174, "symmetry": "B2", "area_percent_of_strongest": 34, "kinetic_energy_and_motion": "O 39%, Cd 38%, Ti 23%"}, {"frequency_cm-1": 183, "symmetry": "A2", "area_percent_of_strongest": 3, "kinetic_energy_and_motion": "O 79%, Ti 16%"}, {"frequency_cm-1": 187, "symmetry": "A1", "area_percent_of_strongest": 61, "kinetic_energy_and_motion": "O 57%, Cd 37%"}, {"frequency_cm-1": 195, "symmetry": "A1", "area_percent_of_strongest": 100, "kinetic_energy_and_motion": "O 71%, Ti 23%; stretches Ti–O"}, {"frequency_cm-1": 203, "symmetry": "B2", "area_percent_of_strongest": 60, "kinetic_energy_and_motion": "O 89%"}, {"frequency_cm-1": 214, "symmetry": "B1", "area_percent_of_strongest": "<1", "kinetic_energy_and_motion": "O 98%"}, {"frequency_cm-1": 228, "symmetry": "A1", "area_percent_of_strongest": 3, "kinetic_energy_and_motion": "O 85%"}, {"frequency_cm-1": 249, "symmetry": "B1", "area_percent_of_strongest": 4, "kinetic_energy_and_motion": "O 74%, Ti 15%; stretches Ti–O"}, {"frequency_cm-1": 281, "symmetry": "B2", "area_percent_of_strongest": 3, "kinetic_energy_and_motion": "O 80%, Ti 16%"}, {"frequency_cm-1": 286, "symmetry": "A2", "area_percent_of_strongest": "<1", "kinetic_energy_and_motion": "O 97%"}, {"frequency_cm-1": 300, "symmetry": "A1", "area_percent_of_strongest": 5, "kinetic_energy_and_motion": "O 95%"}, {"frequency_cm-1": 304, "symmetry": "B2", "area_percent_of_strongest": 3, "kinetic_energy_and_motion": "O 80%"}, {"frequency_cm-1": 309, "symmetry": "A2", "area_percent_of_strongest": 1, "kinetic_energy_and_motion": "O 98%"}, {"frequency_cm-1": 324, "symmetry": "A1", "area_percent_of_strongest": 6, "kinetic_energy_and_motion": "O 51%, Ti 46%"}, {"frequency_cm-1": 331, "symmetry": "B1", "area_percent_of_strongest": 4, "kinetic_energy_and_motion": "O 72%, Ti 27%"}, {"frequency_cm-1": 334, "symmetry": "A1", "area_percent_of_strongest": 9, "kinetic_energy_and_motion": "O 53%, Ti 39%"}, {"frequency_cm-1": 360, "symmetry": "B1", "area_percent_of_strongest": 2, "kinetic_energy_and_motion": "O 58%, Ti 41%; stretches Ti–O"}, {"frequency_cm-1": 366, "symmetry": "B2", "area_percent_of_strongest": "<1", "kinetic_energy_and_motion": "O 91%"}, {"frequency_cm-1": 367, "symmetry": "A2", "area_percent_of_strongest": 4, "kinetic_energy_and_motion": "Ti 81%, O 18%; stretches Ti–O"}, {"frequency_cm-1": 383, "symmetry": "A1", "area_percent_of_strongest": "<1", "kinetic_energy_and_motion": "O 98%"}, {"frequency_cm-1": 390, "symmetry": "B2", "area_percent_of_strongest": "<1", "kinetic_energy_and_motion": "Ti 75%, O 24%"}, {"frequency_cm-1": 412, "symmetry": "B2", "area_percent_of_strongest": "<1", "kinetic_energy_and_motion": "O 80%, Ti 20%"}, {"frequency_cm-1": 414, "symmetry": "A1", "area_percent_of_strongest": 7, "kinetic_energy_and_motion": "O 86%; stretches Ti–O"}, {"frequency_cm-1": 424, "symmetry": "A2", "area_percent_of_strongest": "<1", "kinetic_energy_and_motion": "O 100%; stretches Ti–O"}, {"frequency_cm-1": 450, "symmetry": "B2", "area_percent_of_strongest": "<1", "kinetic_energy_and_motion": "O 53%, Ti 45%"}, {"frequency_cm-1": 457, "symmetry": "A2", "area_percent_of_strongest": "<1", "kinetic_energy_and_motion": "O 99%"}, {"frequency_cm-1": 459, "symmetry": "B2", "area_percent_of_strongest": "<1", "kinetic_energy_and_motion": "O 89%"}, {"frequency_cm-1": 471, "symmetry": "B1", "area_percent_of_strongest": "<1", "kinetic_energy_and_motion": "O 99%; stretches Ti–O"}, {"frequency_cm-1": 478, "symmetry": "A1", "area_percent_of_strongest": 3, "kinetic_energy_and_motion": "O 95%"}, {"frequency_cm-1": 494, "symmetry": "B2", "area_percent_of_strongest": 3, "kinetic_energy_and_motion": "O 99%"}, {"frequency_cm-1": 495, "symmetry": "A2", "area_percent_of_strongest": 7, "kinetic_energy_and_motion": "O 93%; stretches Ti–O"}, {"frequency_cm-1": 495, "symmetry": "B1", "area_percent_of_strongest": 6, "kinetic_energy_and_motion": "O 100%; stretches Ti–O"}, {"frequency_cm-1": 500, "symmetry": "A2", "area_percent_of_strongest": 5, "kinetic_energy_and_motion": "O 92%; stretches Ti–O"}, {"frequency_cm-1": 501, "symmetry": "A1", "area_percent_of_strongest": 25, "kinetic_energy_and_motion": "O 79%, Ti 21%; stretches Ti–O"}, {"frequency_cm-1": 528, "symmetry": "A1", "area_percent_of_strongest": 16, "kinetic_energy_and_motion": "O 80%, Ti 20%; stretches Ti–O"}, {"frequency_cm-1": 530, "symmetry": "B2", "area_percent_of_strongest": 7, "kinetic_energy_and_motion": "O 99%; stretches Ti–O"}, {"frequency_cm-1": 531, "symmetry": "B1", "area_percent_of_strongest": 3, "kinetic_energy_and_motion": "O 75%, Ti 25%; stretches Ti–O"}, {"frequency_cm-1": 583, "symmetry": "A1", "area_percent_of_strongest": "<1", "kinetic_energy_and_motion": "O 67%, Ti 33%; stretches Ti–O"}, {"frequency_cm-1": 699, "symmetry": "B1", "area_percent_of_strongest": "<1", "kinetic_energy_and_motion": "O 99%; stretches Ti–O"}, {"frequency_cm-1": 759, "symmetry": "B2", "area_percent_of_strongest": "<1", "kinetic_energy_and_motion": "O 97%; stretches Ti–O"}, {"frequency_cm-1": 784, "symmetry": "A2", "area_percent_of_strongest": "<1", "kinetic_energy_and_motion": "O 99%; stretches Ti–O"}], "optical_modes_by_where_symmetry_allows_them": {"Raman": "13A2", "Raman and infrared": "16A1 + 12B1 + 16B2"}, "mean_electronic_permittivity": 6.2}, "ground_state": {"method": "r²SCAN", "program": "dft", "energy_above_hull_meV_per_atom": 26, "magnetic_order": "none"}, "notes_on_the_results": {"notes": ["Its lines under 50 cm⁻¹ aren't counted among the strongest, in the shares or in the efficiencies. They lie close to the laser's own line, and their areas go nearly as the inverse square of an unsure frequency. As calculated, and in percent of the strongest line above 50 cm⁻¹, the area is 197 at 33 cm⁻¹.", "The line at 85 cm⁻¹ is 68% as strong as the strongest, so the calculation's error could make them change places.", "In the vibration at 195 cm⁻¹, with the largest move of an atom taken as 0.1 Å, the first-order changes of length include −0.08 to +0.08 Å for Ti–O (1.89 to 2.06 Å long, and changing most at 2.05) and −0.08 to +0.09 Å for Cd–O (2.23 to 2.66 Å long, and changing most at 2.44).", "For the three strongest lines above 50 cm⁻¹, the sites with at least 15% of the kinetic energy are: O3 (35%) and Ti (23%) in the A1 line at 195 cm⁻¹; Cd2 (59%) and Cd1 (20%) in the A1 line at 85 cm⁻¹; Ti (37%) and O4 (18%) in the B2 line at 163 cm⁻¹. An element's sites are numbered in the structure's order.", "With a least direct gap of only 2.83 eV in r²SCAN, the Raman strengths are rough, and in our test a gap of 1.2 eV gave ZnO the wrong strongest line. They grow fast as a gap narrows, so any error in the gap shows in them, and a laser of 2.33 eV that is near the real gap, or above it, gives other strengths, by resonance.", "The polar mode at 33 cm⁻¹ is so soft that a small error in the forces would move it far.", "The remaining notes are on the crystal's structure and ground state.", "The crystal lies 26 meV per atom above another structure of this formula, one from the Materials Project in space group R-3."]}, "run_times": {"this_property": ["r²SCAN DFPT Γ-point phonons, permittivity and Born charges with their ground state (20 atoms, 72 k-points, further k-points of its own for the field's response): 2.0 min on 16 vCPUs (Intel Xeon).", "r²SCAN DFPT Γ-point phonons with their ground state (20 atoms, 280 k-points): 4.5 min on 16 vCPUs (Intel Xeon).", "r²SCAN DFPT Raman tensors and χ⁽²⁾ with their ground state (20 atoms, 75 k-points, 120-point k-mesh for the density and further k-points of its own for the field's response): 3.4 min on 16 vCPUs (Intel Xeon).", "Together these used 2.7 vCPU-hours."]}}